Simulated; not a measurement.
{"formula": "C11H16N4O2S", "space_group": "P-1", "property": "orbital make-up of the electronic states", "method": {"name": "r²SCAN+rVV10, with Löwdin's projections of the states", "program": "our DFT code", "known_error": "In our tests on 61 crystals, our DFT code and VASP agreed within 0.05 eV on a centre and 1 point on a share nine times in ten, but another choice of orbitals often changes a share by 10 to 60% of itself, and typically moves a centre by 0.1 eV, or by 0.3 for an early metal's d and 0.7 for a metal's p."}, "notes": ["Our DFT code projects the states on free atoms' orbitals, made orthogonal by Löwdin's method, and our own script averages over energy, so counts and shares are approximate.", "A shell's centre is the mean energy of the middle 80% of its filled states, over all its element's atoms, and its marks are the means around their 10% and 90% points. Its count includes its share of the bonds, so a formally empty shell has one too.", "Energies are from the valence-band top, and states are counted down to −12 eV. A shell may have gaps between its marks, so its centre is a mean and needn't be a level. Weight in a distant band can pull a mark far out, and the centre too.", "The shares of the highest filled and the lowest empty state are means over any states that are degenerate with them. Those within 0.3 eV can differ, since a flatter band nearby can outweigh that state.", "The rest of the states lies in shells that aren't named, such as most elements' outer s, or in no orbital, as between the atoms.", "The remaining notes are on the crystal's structure and ground state.", "In a crystal of molecules, the gap in r²SCAN+rVV10 was typically 35 to 45% narrower than by G₀W₀ in our tests."], "caution": "Some of these results are doubtful; see the notes after them.", "structure": {"cell": {"a": 7.213, "b": 8.885, "c": 11.04, "alpha": 110.45, "beta": 95.23, "gamma": 107.71}, "sites": [["C", "2i", 0.0244, 0.1866, 0.236], ["C", "2i", 0.0423, 0.0875, 0.8743], ["C", "2i", 0.1053, 0.4971, 0.2931], ["C", "2i", 0.121, 0.3654, 0.3299], ["C", "2i", 0.1825, 0.6677, 0.3828], ["C", "2i", 0.2131, 0.4078, 0.4616], ["C", "2i", 0.2687, 0.4203, -0.0047], ["C", "2i", 0.2735, 0.707, 0.5121], ["C", "2i", 0.2895, 0.5788, 0.552], ["C", "2i", 0.3025, 0.1451, 0.6331], ["C", "2i", 0.3083, 0.314, 0.6289], ["H", "2i", 0.0291, 0.4622, 0.1925], ["H", "2i", 0.1702, 0.7679, 0.3516], ["H", "2i", 0.149, 0.0555, 0.61], ["H", "2i", 0.227, 0.3753, 0.6972], ["H", "2i", 0.2773, 0.551, 0.0127], ["H", "2i", 0.3275, 0.1353, 0.3606], ["H", "2i", 0.3174, 0.4107, 0.0877], ["H", "2i", 0.3293, 0.8387, 0.5848], ["H", "2i", 0.3615, 0.3839, 0.9265], ["H", "2i", 0.3896, 0.1306, 0.2177], ["H", "2i", 0.355, 0.6114, 0.6542], ["H", "2i", 0.3811, 0.0865, 0.5613], ["H", "2i", 0.3766, 0.1646, 0.731], ["H", "2i", 0.3539, 0.7991, 0.8754], ["H", "2i", 0.4618, 0.4041, 0.652], ["H", "2i", 0.4408, 0.178, 0.0403], ["O", "2i", 0.2141, 0.2751, 0.4951], ["O", "2i", 0.4605, 0.7518, 0.8758], ["N", "2i", 0.1026, 0.0589, 0.2147], ["N", "2i", 0.1575, 0.881, 0.8384], ["N", "2i", 0.1999, 0.054, 0.9093], ["N", "2i", 0.2925, 0.0653, 0.261], ["S", "2i", 0.012, 0.2842, 0.9187]], "relaxed_in": "r²SCAN+rVV10", "starting_structure": "a measured one from the Crystallography Open Database"}, "values": {"filled_shells": {"C 2p": {"electrons_per_atom": 2.8, "centre_eV": -5.23, "lower_mark_eV": -9.5, "upper_mark_eV": -1.6}, "H 1s": {"electrons_per_atom": 0.6, "centre_eV": -5.92, "lower_mark_eV": -10.0, "upper_mark_eV": -3.1}, "O 2p": {"electrons_per_atom": 4.7, "centre_eV": -4.37, "lower_mark_eV": -8.4, "upper_mark_eV": -1.4}, "N 2p": {"electrons_per_atom": 3.4, "centre_eV": -4.87, "lower_mark_eV": -9.8, "upper_mark_eV": -1.2}, "S 3p": {"electrons_per_atom": 3.8, "centre_eV": -3.12, "lower_mark_eV": -6.6, "upper_mark_eV": -0.2}}, "shares_within_0.3_eV_of_the_valence_band_top_percent": {"C 2p": 35, "S 3p": 33, "N 2p": 21, "O 2p": 7, "H 1s": 3, "the rest": 1}, "shares_within_0.3_eV_of_the_conduction_band_bottom_percent": {"C 2p": 78, "N 2p": 14, "H 1s": 1, "the rest": 6}, "shares_of_the_highest_filled_state_percent": {"S 3p": 36, "C 2p": 30, "N 2p": 23, "O 2p": 7, "H 1s": 3, "the rest": 1}, "shares_of_the_lowest_empty_state_percent": {"C 2p": 77, "N 2p": 16, "H 1s": 1, "the rest": 6}}, "ground_state": {"method": "r²SCAN+rVV10", "program": "our DFT code", "energy_above_hull_meV_per_atom": 229, "magnetic_order": "none"}, "notes_on_the_results": {"notes": ["What a shell has below the lowest energy that is counted, as in the 2s bands of N, O and F, is left out, so its count can be short. That limit may run through a band here, so the marks and centres of H 1s may depend on it.", "The remaining notes are on the crystal's structure and ground state.", "Its volume ends 9% smaller than in the measured structure from which it began. The calculation leaves out thermal and zero-point expansion."]}, "run_times": {"this_property": ["Our DFT code, r²SCAN+rVV10 single point with density of states (68 atoms, 48 k-points, 378-point k-mesh for the density of states): 3.4 min on 16 vCPUs (AMD EPYC)."]}}